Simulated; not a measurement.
{"title": "On MgCl₂(10-14), one Mg atom takes 2 THF", "sort": "ligand addition", "process": "A model of a step in thermal atomic layer etching. Materials and reagents are varied systematically, so this pair needn't be a known or workable etch.", "surface": "MgCl₂(10-14). The reacting atom is one of the top Mg atoms, chosen for its low coordination. It starts with 5 Cl as neighbours, of which no Cl is terminal.", "notation": "Each energy is that of its equation's right side less the left, so it's negative where energy is released. What isn't in square brackets is a gas. THF is tetrahydrofuran.", "series": [{"series": "On chlorides, heavier halides and chlorinated surfaces, a metal atom takes 2 THF", "what_changes": "the surface", "here": "MgCl₂(10-14)"}, {"series": "On the (10-14) face of a dichloride of the CdCl₂ type, a metal atom takes 2 THF", "what_changes": "the compound", "here": "MgCl₂"}, {"series": "On MgCl₂(10-14), one Mg atom takes 2 of a neutral base", "what_changes": "the ligand", "here": "THF"}, {"series": "On MgCl₂(10-14), one Mg atom takes one THF after another", "what_changes": "their number", "here": 2}], "method": {"slab": "The slab was cut from the crystal, at r²SCAN+rVV10's lattice, as a stoichiometric and nonpolar one whose ending the learned potential PET-MAD chose. Both its sides were relaxed in r²SCAN+rVV10 before its lowest atoms were held. For this record DFT relaxed all but the 18 held atoms of the slab's 72 (Mg₂₄Cl₄₈), in a periodic cell of 13.03 by 13.03 Å at 113° (1.56 nm²) that is 27.5 Å high.", "dft": "Plane-wave PAW DFT in our DFT code, with a cutoff of 570 eV (around which the plane waves fade out), the Γ point alone, Gaussian smearing of 0.02 eV and a dipole correction. Each gas is one molecule in a box, at the same cutoff. Structures were converged on r²SCAN+rVV10's own forces, to 0.03 eV/Å unless a doubt says otherwise, by our optimiser, in which a learned potential only chooses the next point. Each energy is then a single point with a search for lower electronic states, magnetic ones included. The values in HSE06-D3(BJ), rev-vdW-DF2, RPBE and ωB97M-V are such single points on r²SCAN+rVV10's structures, and not those methods' own minima or saddles. RPBE has no dispersion term, so can put a state that dispersion binds, as it does a large adsorbed molecule, far too high.", "search": "Each changed surface was searched with the potential PET-MAD-S 1.6, learned from r²SCAN without spin, with D3(BJ) added, in 144 to 480 relaxations from random starts, short hot dynamics, ligands placed anew and hops of anions. Only forms in which every ligand is whole and bonded to the reacting atom, and no other metal atom has moved by over 1.6 Å, were counted. Those counts include a deeper search, from new starts and with more moves of anions, for the surface with 2 THF on its Mg atom and the surface without its Mg atom and 2 Cl. The vacancy was also searched without the limit on moves, which gained 0.1 eV at most. Molecules' shapes and spins were searched with the learned potential OrbMol-v2. DFT relaxed the lowest one or few of each, and its own lowest is given. A lower form may exist.", "crystal": "The bulk crystal is MgCl₂ in the space group R-3m, relaxed in r²SCAN+rVV10, with a 7×7×7 mesh of k-points."}, "known_errors": ["This sort of step hasn't been checked against measurements on surfaces.", "A search with twice the effort and another seed led DFT to a form of one of the changed surfaces over 0.1 eV lower in 11 of 46 repeated cases (by up to 1.33 eV). Those repeats were made without any deeper search. On halides, slabs with 1.5 to 2.1 times the atoms changed 12 cases' energies by 0.076 eV on average (2.1% of their mean size), and by at most 0.22. VASP, on the same structures and where it found the same total moments, changed 26 cases' energies by 0.035 eV on average (1.3% of their mean size), and by at most 0.18. A finer k-mesh changed 24 cases' energies by 0.007 eV on average (0.2% of their mean size), and by at most 0.08.", "With two or more ligands on the atom, one search alone can miss a far lower form. ", "Molecules and crystals passed our check of the changes between like cases, against measured or tabulated enthalpies, which include the vibrations that these energies lack. r²SCAN+rVV10's mean errors, with their shares of the enthalpies' mean size, were 0.17 eV (5%) for 19 sublimations of halides, 0.10 eV (9%) for 13 gaseous dimers and adducts, 0.31 eV (33%) for 9 gas reactions that each exchange two to four F for Cl (half of it from InF₃ alone) and 0.33 eV (35%) for 4 reactions that form gaseous acetylacetonates. In the first two groups its values mostly lie above the enthalpies. On r²SCAN+rVV10's structures the four shares were 4, 8, 50 and 52% in HSE06-D3(BJ); 11, 10, 39 and 46% in rev-vdW-DF2; 43, 42, 41 and 53% in RPBE; 4, 5, 35 and 24% in ωB97M-V.", "Energies are electronic ones, extrapolated to no smearing, with no zero-point, thermal or entropy terms and no spin–orbit coupling. They hold for this slab and coverage, and the slab's size wasn't varied for this case.", "These are differences between minima. No barrier was calculated, nor any decomposition of the ligands, and each gas is the one written molecule, though some would condense or form larger ones."], "values": [{"quantity": "energy to take up the last ligand", "definition": "[the surface with 1 THF on its Mg atom] + THF → [the surface with 2 THF on its Mg atom]", "eV": {"r²SCAN+rVV10": -0.42, "HSE06-D3(BJ)": -0.34, "rev-vdW-DF2": -0.35, "RPBE": 0.53, "ωB97M-V": -0.49}, "agreement": "The 4 methods with dispersion agree on the sign, and span 0.15 eV, or 36% of r²SCAN+rVV10's value. RPBE, without dispersion, has the opposite sign to r²SCAN+rVV10."}, {"quantity": "energy for the atom to leave with its ligands", "definition": "[the surface with 2 THF on its Mg atom] → [the surface without its Mg atom and 2 Cl] + MgCl₂(THF)₂", "eV": {"r²SCAN+rVV10": 2.48, "HSE06-D3(BJ)": 2.56, "rev-vdW-DF2": 2.23, "RPBE": 0.36, "ωB97M-V": 2.64}, "agreement": "The 4 methods with dispersion agree on the sign, and span 0.41 eV, or 17% of r²SCAN+rVV10's value. RPBE, without dispersion, has the same sign as r²SCAN+rVV10."}, {"quantity": "energy for the atom to leave as its plain halide", "definition": "[the starting surface] → [the surface without its Mg atom and 2 Cl] + MgCl₂", "eV": {"r²SCAN+rVV10": 3.39, "HSE06-D3(BJ)": 3.48, "rev-vdW-DF2": 3.07, "RPBE": 1.98, "ωB97M-V": 3.39}, "agreement": "The 4 methods with dispersion agree on the sign, and span 0.41 eV, or 12% of r²SCAN+rVV10's value. RPBE, without dispersion, has the same sign as r²SCAN+rVV10."}, {"quantity": "energy of the whole removal from this site", "definition": "[the starting surface] + 2 THF → [the surface without its Mg atom and 2 Cl] + MgCl₂(THF)₂", "eV": {"r²SCAN+rVV10": 0.88, "HSE06-D3(BJ)": 1.07, "rev-vdW-DF2": 0.82, "RPBE": 0.41, "ωB97M-V": 0.92}, "agreement": "The 4 methods with dispersion agree on the sign, and span 0.25 eV, or 28% of r²SCAN+rVV10's value. RPBE, without dispersion, has the same sign as r²SCAN+rVV10."}, {"quantity": "energy of the whole removal from the bulk crystal", "definition": "[one Mg atom's share of the bulk crystal] + 2 THF → MgCl₂(THF)₂", "eV": {"r²SCAN+rVV10": 0.2, "HSE06-D3(BJ)": 0.38, "rev-vdW-DF2": 0.16, "RPBE": -0.04, "ωB97M-V": 0.23}, "agreement": "The 4 methods with dispersion agree on the sign, and span 0.22 eV, or 110% of r²SCAN+rVV10's value. RPBE, without dispersion, has the opposite sign to r²SCAN+rVV10."}], "notes": ["In the search for the surface with 2 THF on its Mg atom, the learned potential met a form 0.58 eV below its own lowest, in which a ligand was no longer bonded to the reacting atom, and which DFT didn't calculate. That form was passed over, so the state may be metastable."], "states": {"about": "All of these are r²SCAN+rVV10's, unless a key names another method. An atom's number is its place in the cell, and a bonded neighbour is any atom within about 1.3 times the sum of the covalent radii. A slab's gap and edges are those of the whole thin slab at its k-points, surface states and underside included, so they aren't the material's own. Where a molecule has no bound empty level, its LUMO is a state of its box. The dipole is the whole cell's, and is positive where its positive end is on top. Numbers differ from state to state. Positions are those of the reacting atom, its ligands and their bonded neighbours, or of the atoms around a vacancy, with the vacuum along +z.", "each": [{"state": "the starting surface", "formula": "Mg₂₄Cl₄₈", "bonded_neighbours_Å": {"Mg24": "Cl66 2.39, Cl61 2.39, Cl48 2.44, Cl58 2.56, Cl59 2.56"}, "bonds_that_tie_it_to_the_surface_Å": {"Mg24": [2.39, 2.39, 2.44, 2.56, 2.56]}, "bader_charges_e": {"Mg24": 1.74}, "gap_eV": {"r²SCAN+rVV10": 6.11, "HSE06-D3(BJ)": 6.69}, "band_edges_from_the_vacuum_eV": {"r²SCAN+rVV10": {"highest_filled": -7.84, "lowest_empty": -1.73}, "HSE06-D3(BJ)": {"highest_filled": -8.43, "lowest_empty": -1.74}}, "dipole_e_Å": 0.01, "positions_Å": "Mg24 9.83 1.74 13.87; Cl48 9.98 1.96 11.45; Cl58 9.31 4.24 13.98; Cl59 12.34 2.24 13.98; Cl61 10.53 -0.49 14.39; Cl66 7.51 1.51 14.39"}, {"state": "the surface with 1 THF on its Mg atom", "formula": "Mg₂₄C₄H₈OCl₄₈", "other_starts_relaxed_by_dft_lie_higher_by_eV": [0.1, 0.12], "bonded_neighbours_Å": {"Mg24": "O73 2.05, Cl66 2.44, Cl61 2.44, Cl48 2.57, Cl59 2.60, Cl58 2.62"}, "bonds_that_tie_it_to_the_surface_Å": {"Mg24": [2.44, 2.44, 2.57, 2.6, 2.62]}, "ligands'_bonds_to_metal_atoms_Å": ["THF: O73–Mg24 2.05"], "rise_from_its_starting_place_Å": 0.31, "bader_charges_e": {"Mg24": 1.75, "O73": -1.17, "sum over the ligands": 0.0}, "gap_eV": {"r²SCAN+rVV10": 5.91, "HSE06-D3(BJ)": 6.64}, "dipole_e_Å": 0.77}, {"state": "the surface with 2 THF on its Mg atom", "formula": "Mg₂₄C₈H₁₆O₂Cl₄₈", "other_starts_relaxed_by_dft_lie_higher_by_eV": [0.0, 0.0, 0.08], "bonded_neighbours_Å": {"Mg24": "O73 2.11, O86 2.15, Cl61 2.43, Cl66 2.49, Cl58 2.60"}, "bonds_that_tie_it_to_the_surface_Å": {"Mg24": [2.43, 2.49, 2.6]}, "ligands'_bonds_to_metal_atoms_Å": ["THF: O73–Mg24 2.11", "THF: O86–Mg24 2.15"], "rise_from_its_starting_place_Å": 0.98, "bader_charges_e": {"Mg24": 1.76, "O73": -1.16, "O86": -1.14, "sum over the ligands": -0.02}, "gap_eV": {"r²SCAN+rVV10": 5.75, "HSE06-D3(BJ)": 6.33}, "band_edges_from_the_vacuum_eV": {"r²SCAN+rVV10": {"highest_filled": -6.35, "lowest_empty": -0.59}, "HSE06-D3(BJ)": {"highest_filled": -6.99, "lowest_empty": -0.65}}, "dipole_e_Å": 1.16, "positions_Å": "Mg24 9.69 1.88 14.85; Cl58 9.11 4.29 14.05; Cl61 10.64 -0.35 14.60; Cl66 7.37 1.48 14.02; O73 10.79 2.91 16.31; C74 11.60 2.11 17.22; C75 12.85 2.93 17.47; C76 12.31 4.35 17.44; C77 11.30 4.29 16.31; H78 11.02 1.95 18.14; H79 11.78 1.14 16.74; H80 13.33 2.66 18.41; H81 13.57 2.78 16.66; H82 11.81 4.59 18.39; H83 13.07 5.10 17.24; H84 10.45 4.96 16.43; H85 11.77 4.47 15.34; O86 8.78 1.19 16.67; C87 8.02 2.17 17.42; C88 7.05 1.37 18.27; C89 6.76 0.17 17.36; C90 8.12 -0.11 16.75; H91 8.73 2.78 17.98; H92 7.48 2.81 16.71; H93 7.54 1.04 19.19; H94 6.17 1.94 18.53; H95 6.05 0.46 16.57; H96 6.35 -0.69 17.89; H97 8.07 -0.54 15.75; H98 8.74 -0.75 17.39"}, {"state": "THF", "formula": "C₄H₈O", "bader_charges_e": {"O1": -1.09}}, {"state": "the surface without its Mg atom and 2 Cl", "formula": "Mg₂₃Cl₄₆", "bonded_neighbours_Å": {"Cl46": "Mg20 2.39, Mg17 2.39", "Cl63": "Mg23 2.30, Mg17 2.50", "Cl57": "Mg15 2.29, Mg20 2.50", "Mg17": "Cl46 2.39, Cl63 2.50, Cl49 2.51, Cl56 2.58, Cl44 2.59, Cl32 2.61", "Mg23": "Cl63 2.30, Cl62 2.34, Cl56 2.39, Cl54 2.40", "Mg15": "Cl57 2.29, Cl59 2.34, Cl47 2.39, Cl58 2.40", "Cl56": "Mg23 2.39, Mg14 2.50, Mg17 2.58", "Mg14": "Cl44 2.46, Cl31 2.47, Cl40 2.47, Cl56 2.50, Cl41 2.53, Cl54 2.54"}, "gap_eV": {"r²SCAN+rVV10": 5.61, "HSE06-D3(BJ)": 6.21}, "dipole_e_Å": 0.23, "positions_Å": "Mg14 6.40 6.47 11.41; Mg15 13.34 -0.01 13.90; Mg17 9.42 4.27 11.63; Mg23 6.79 4.21 13.86; Cl46 9.98 1.95 11.47; Cl56 6.86 4.01 11.48; Cl57 12.39 2.07 14.11; Cl63 9.07 4.16 14.10"}, {"state": "MgCl₂(THF)₂", "formula": "MgC₈H₁₆O₂Cl₂", "other_starts_relaxed_by_dft_lie_higher_by_eV": [0.05], "bonded_neighbours_Å": {"Mg1": "O4 2.03, O17 2.04, Cl2 2.26, Cl3 2.26"}, "bader_charges_e": {"Mg1": 1.73, "Cl2": -0.86, "Cl3": -0.86, "O4": -1.17, "O17": -1.17}, "homo_lumo_gap_eV": {"r²SCAN+rVV10": 6.1, "HSE06-D3(BJ)": 6.44}, "positions_Å": "Mg1 9.55 8.31 10.72; Cl2 11.52 7.25 10.41; Cl3 7.62 7.72 11.73; O4 10.04 10.09 11.58; C5 11.40 10.59 11.48; C6 12.04 10.26 12.83; C7 10.84 10.07 13.79; C8 9.63 10.42 12.93; H9 11.87 10.09 10.63; H10 11.34 11.67 11.30; H11 12.62 9.34 12.75; H12 12.71 11.06 13.15; H13 10.78 9.04 14.12; H14 10.90 10.71 14.67; H15 8.73 9.84 13.14; H16 9.40 11.49 12.96; O17 9.00 8.91 8.85; C18 7.63 9.31 8.61; C19 6.97 8.10 7.94; C20 8.16 7.26 7.42; C21 9.38 8.14 7.68; H22 7.65 10.18 7.95; H23 7.19 9.57 9.57; H24 6.39 7.53 8.67; H25 6.30 8.41 7.14; H26 8.25 6.33 7.98; H27 8.07 7.01 6.36; H28 9.56 8.85 6.87; H29 10.29 7.61 7.93"}, {"state": "MgCl₂", "formula": "MgCl₂", "bonded_neighbours_Å": {"Mg1": "Cl3 2.17, Cl2 2.17"}, "bader_charges_e": {"Mg1": 1.7, "Cl3": -0.85}}]}, "run_times": ["r²SCAN+rVV10 relaxation in our DFT code, with the learned potential PET-MAD choosing the steps, 10 runs (69 to 98 atoms): 32 to 195 s each on 16 vCPUs (AMD EPYC, Intel Xeon).", "r²SCAN+rVV10 single point in our DFT code, with a search for lower electronic states, 10 runs (69 to 98 atoms): 41 to 221 s each on 16 vCPUs (AMD EPYC, Intel Xeon).", "search for low forms with the learned potential PET-MAD and D3(BJ), 7 runs (69 to 98 atoms): 631 to 2,445 s each on 16 vCPUs (AMD EPYC, Intel Xeon).", "search for low forms with the learned potential PET-MAD and D3(BJ) (72 atoms): 711 s on 32 vCPUs (AMD EPYC).", "rev-vdW-DF2 single point in our DFT code, with a search for lower electronic states, 5 runs (69 to 98 atoms): 30 to 51 s each on 16 vCPUs (AMD EPYC, Intel Xeon).", "RPBE single point in our DFT code, with a search for lower electronic states, 5 runs (69 to 98 atoms): 20 to 58 s each on 16 vCPUs (AMD EPYC, Intel Xeon).", "HSE06-D3(BJ) single point in our DFT code, with a search for lower electronic states, 3 runs (69 to 72 atoms): 12 to 16 s each on one H200.", "ωB97M-V single point in our DFT code, with a search for lower electronic states, 3 runs (69 to 72 atoms): 26 to 29 s each on one H200.", "HSE06-D3(BJ) single point in our DFT code, with a search for lower electronic states, 2 runs (85 to 98 atoms): 286 to 341 s each on 16 vCPUs (Intel Xeon).", "ωB97M-V single point in our DFT code, with a search for lower electronic states, 2 runs (85 to 98 atoms): 509 to 640 s each on 16 vCPUs (AMD EPYC).", "search for a molecule's low forms with the learned potential OrbMol-v2, 3 runs (3 to 29 atoms): 8 to 225 s each on 8 vCPUs (AMD EPYC).", "r²SCAN+rVV10 relaxation of a molecule in our DFT code, with the learned potential OrbMol-v2 choosing the steps, 4 runs (3 to 29 atoms): 14 to 378 s each on 16 vCPUs (AMD EPYC, Intel Xeon).", "r²SCAN+rVV10 single point of a molecule in our DFT code, with a search for lower electronic states, 2 runs (3 to 13 atoms): 36 to 41 s each on 8 vCPUs (AMD EPYC).", "rev-vdW-DF2 single point of a molecule in our DFT code, with a search for lower electronic states, 2 runs (3 to 13 atoms): 24 to 26 s each on 8 vCPUs (AMD EPYC).", "RPBE single point of a molecule in our DFT code, with a search for lower electronic states, 2 runs (3 to 13 atoms): 12 to 13 s each on 8 vCPUs (AMD EPYC).", "HSE06-D3(BJ) single point of a molecule in our DFT code, with a search for lower electronic states, 2 runs (3 to 13 atoms): 25 to 38 s each on 8 vCPUs (AMD EPYC).", "a run of our DFT code that needed more memory (13 atoms): 41 s on 8 vCPUs (AMD EPYC).", "ωB97M-V single point of a molecule in our DFT code, with a search for lower electronic states (13 atoms): 18 s on one H200.", "r²SCAN+rVV10 single point of a molecule in our DFT code, with a search for lower electronic states, 2 runs (29 atoms): 106 to 168 s each on 16 vCPUs (Intel Xeon).", "rev-vdW-DF2 single point of a molecule in our DFT code, with a search for lower electronic states (29 atoms): 81 s on 16 vCPUs (Intel Xeon).", "RPBE single point of a molecule in our DFT code, with a search for lower electronic states (29 atoms): 60 s on 16 vCPUs (AMD EPYC 9755).", "HSE06-D3(BJ) single point of a molecule in our DFT code, with a search for lower electronic states (29 atoms): 75 s on 16 vCPUs (AMD EPYC).", "ωB97M-V single point of a molecule in our DFT code, with a search for lower electronic states (29 atoms): 153 s on 16 vCPUs (AMD EPYC).", "ωB97M-V single point of a molecule in our DFT code, with a search for lower electronic states (3 atoms): 52 s on 8 vCPUs (AMD EPYC).", "r²SCAN+rVV10 single point of the bulk crystal in our DFT code, with a search for lower electronic states (3 atoms): 4 s on 16 vCPUs (AMD EPYC).", "rev-vdW-DF2 single point of the bulk crystal in our DFT code, with a search for lower electronic states (3 atoms): 4 s on 16 vCPUs (AMD EPYC).", "RPBE single point of the bulk crystal in our DFT code, with a search for lower electronic states (3 atoms): 4 s on 16 vCPUs (AMD EPYC).", "HSE06-D3(BJ) single point of the bulk crystal in our DFT code, with a search for lower electronic states (3 atoms): 69 s on 16 vCPUs (AMD EPYC).", "ωB97M-V single point of the bulk crystal in our DFT code, with a search for lower electronic states (3 atoms): 16 s on one H200."]}